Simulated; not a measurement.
{"property": "migration barrier of a dopant or an impurity", "host": "YOF", "host_structure": "rhombohedral", "guest": "Zr", "defect": "interstitial Zr", "charge": 4, "unpaired_electrons": 0, "choice_of_charge": "A rough first look in r²SCAN tried the charges +4, +3 and +2. This one was taken as the lowest of those over part of the gap. It needn't be the stable one at a given Fermi level.", "definition": "The highest point of the lowest path that was found on which the guest can travel without end in at least one direction, counted from the defect's lowest form (a form is a relaxed local minimum), at a fixed charge and spin. As for diffusion in equilibrium, the path needn't pass through that form, though a guest that starts there has to get out of it first. The guest may take a host atom's site while that atom stays beside it (within 3.3 Å for the lowest form, unless the path has a lower one, and about 4.7 Å on the way, or 0.3 Å more in the larger cell). It leaves out the energy to form the defect, and any trapping at others.", "method": "Plane-wave PAW DFT in our DFT code, on the host's r²SCAN lattice, with the supercell fixed and all atoms free. Forms were relaxed from many starts and joined by climbing-image elastic bands, in r²SCAN at 420 eV, in 96 sites with one mean-value k-point. The search then went on from its low forms and hops in 288 sites with the Γ point. In all it took 148 relaxations and 105 bands in r²SCAN. r²SCAN's barrier is from single points on the deciding structures, at 520 eV with one mean-value k-point. HSE06's adds to each of those the change from r²SCAN to HSE06 in the 96-site cell, where both relaxed the forms and the bands. HSE06 had no search of its own. The barrier has no spin polarisation. Single points at 420 eV, with the searches' k-points, then tested the lowest form and the highest saddle against r²SCAN's triplet and, if that lay under 2.5 eV above, against a start with opposite spins. Warnings about magnetism can come from those. A charged cell has a uniform background, and no correction, which would nearly cancel in a barrier. There is no zero-point, thermal, spin–orbit or added dispersion term.", "known_errors": "Against measured barriers of interstitials, r²SCAN missed 13 in covalent semiconductors, mostly silicon, by 0.11 eV on average (at worst 0.75 too low); 5 of H, Li and He in TiO₂, SnO₂ and In₂O₃ by 0.42 eV on average (at worst 1.15 too low); and 10 loosely measured ones, most in nitrides, by 0.43 eV on average (at worst 1.15 too low). HSE06 did about as well. None was of a halogen or in HfO₂, ZrO₂ or Al₂O₃, and a measured barrier can include trapping or be along a harder direction. The search can miss a lower form or path. A second one, with other random starts and twice the effort, moved 3 of 97 barriers by over 0.1 eV. VASP, on the same structures, came within 0.02 eV of 18 r²SCAN barriers of closed-shell defects in hosts with a gap, on average, and 0.11 at worst.", "doubts": ["Some of these results are doubtful; see the notes after them."], "migration_barrier_eV": {"r2SCAN": 3.56, "HSE06": 3.61}, "r2SCAN_barrier_is_for_travel": "within the (0 0 1) plane", "directions": {"about": "These are r²SCAN's as relaxed, and those by extent count from form A. Directions and planes are in the conventional cell, and stand for their equivalents, which together may span more dimensions than one path does. All but the lowest had a lighter search, and so are upper bounds.", "r2SCAN_barriers_by_extent_of_travel_eV": {"within the (0 0 1) plane": 3.56, "in all three dimensions": 4.89}, "if_it_never_rests_on_a_host_site": {"r2SCAN_barrier_eV": 3.11, "from_a_form_whose_r2SCAN_energy_is_eV": 1.05, "which_is": "Zr between the sites. Nearest to the guest are 6 O at 2.13 to 2.15 Å and 1 F at 2.26 Å."}}, "path": {"about": "Structures and energies here are r²SCAN's as relaxed, before the final single points, and energies count from form A. A letter stands for all of a form's copies by symmetry, and a hop may be taken either way. Up to five of the lowest forms are listed, with those on the path. Other atoms than those named may lie well off their sites.", "forms": {"A": {"r2SCAN_energy_eV": 0.0, "is": "Zr 0.4 Å from a site of Y, with a displaced Y atom 3.2 Å from it. Nearest to the guest are 4 O at 2.00 to 2.09 Å and 2 F at 2.29 to 2.41 Å."}, "B": {"r2SCAN_energy_eV": 1.05, "is": "Zr between the sites. Nearest to the guest are 6 O at 2.13 to 2.15 Å and 1 F at 2.26 Å."}, "C": {"r2SCAN_energy_eV": 1.1, "is": "Zr between the sites. Nearest to the guest are 2 O at 2.03 Å and 6 F at 2.16 Å."}, "D": {"r2SCAN_energy_eV": 1.34, "is": "Zr 0.3 Å from a site of Y, with a displaced Y atom 2.9 Å from it. Nearest to the guest are 4 O at 1.96 to 2.31 Å and 3 F at 2.17 to 2.24 Å."}, "E": {"r2SCAN_energy_eV": 1.78, "is": "Zr 0.9 Å from a site of Y, with a displaced Y atom 3.5 Å from it. Nearest to the guest are 4 O at 2.01 to 2.08 Å and 2 F at 2.11 to 2.16 Å."}}, "hops": [{"hop": 1, "between": ["E", "A"], "largest_moves": "O by 1.5 Å, F by 1.2 Å, F by 1.2 Å, F by 1.0 Å and Zr by 0.6 Å", "r2SCAN_energies_along_it_eV": [1.78, 1.83, 1.9, 1.42, 0.72, 0.16, 0.11, 0.06, 0.0]}, {"hop": 2, "between": ["B", "E"], "largest_moves": "Y by 2.3 Å, Zr by 1.8 Å and O by 1.1 Å", "r2SCAN_energies_along_it_eV": [1.05, 1.1, 1.8, 2.85, 3.27, 3.0, 2.54, 2.26, 1.94, 1.82, 1.78]}, {"hop": 3, "between": ["A", "A"], "largest_moves": "Y by 3.8 Å and Zr by 0.4 Å", "r2SCAN_energies_along_it_eV": [0.0, 0.24, 1.91, 2.78, 3.24, 3.56, 3.29, 2.81, 1.66, 0.2, 0.0], "is_the_highest": true}], "a_sequence_of_hops_that_repeats": [1, 2, 2, 1, 3], "at_the_highest_saddle": "Nearest to the guest are 4 O at 1.89 to 2.01 Å."}, "r2SCAN_as_relaxed_by_sites_in_the_supercell_eV": {"96": 3.36, "288": 3.56}, "structures": {"about": "The cells are the host's r²SCAN ones. The atoms are those within 4.5 Å of the guest, in Å from it, as r²SCAN relaxed them. The saddle needn't lie beside the lowest form.", "space_group": "R-3m (166)", "conventional_cell_ang": [[3.796, 0.0, 0.0], [-1.898, 3.288, 0.0], [0.0, 0.0, 18.905]], "supercell_ang": [[15.185, 0.0, 0.0], [7.593, 13.151, 0.0], [0.0, 0.0, 18.905]], "lowest_form": ["Zr 0.00 0.00 0.00", "O -1.59 1.20 -0.23", "O 0.14 0.08 -2.00", "O 0.24 -1.97 -0.23", "O 1.81 1.05 -0.14", "F -1.65 -0.96 1.26", "F 0.24 0.14 2.39", "F 2.36 -0.95 1.53", "F 0.36 2.53 1.54", "Y 2.12 1.23 2.04", "Y 0.21 -2.15 -2.62", "Y -1.76 1.26 -2.62", "Y 2.11 1.22 -2.61", "Y -1.72 -3.20 0.32", "Y -3.63 0.11 0.32", "Y 2.15 -3.22 0.31", "Y -1.71 3.47 0.31", "O -1.65 -3.16 -1.93", "O -3.56 0.15 -1.93", "F -1.69 -0.98 -3.57", "O -3.59 -2.07 -0.24", "F 2.09 -0.97 -3.54", "F 0.20 2.29 -3.54", "Y 4.23 -0.02 0.15", "Y 2.10 3.67 0.15", "O 2.08 -3.18 -1.95", "O -1.71 3.39 -1.95", "Y -1.74 -1.00 3.82", "F 0.22 -4.20 1.32", "F -3.53 2.29 1.32", "O 3.98 0.15 -1.97", "O 2.11 3.37 -1.97", "F -1.68 -3.13 2.73", "F -3.55 0.11 2.73"], "highest_saddle": ["Zr 0.00 0.00 0.00", "O 0.08 0.04 1.89", "O -1.73 -1.00 -0.04", "O 1.88 -0.68 -0.17", "O 0.35 1.97 -0.17", "F 0.28 -1.86 -1.65", "F -1.47 1.17 -1.65", "Y 0.61 0.35 -2.65", "Y -1.93 -1.12 2.26", "Y 2.18 -1.03 2.20", "Y 0.20 2.41 2.20", "F -1.15 -0.67 -3.03", "F 2.41 1.39 -2.06", "Y -1.77 -3.22 -0.79", "Y -3.67 0.08 -0.79", "F -1.80 1.22 3.11", "F 0.16 -2.17 3.11", "Y -1.76 3.38 -0.82", "Y 2.05 -3.21 -0.82", "F 2.10 1.21 3.07", "O -1.78 -3.21 1.50", "O -3.67 0.06 1.50", "O 2.08 -3.10 1.41", "O -1.65 3.35 1.41", "Y 2.15 3.41 -0.74", "Y 4.03 0.16 -0.74", "O 2.05 3.42 1.49", "O 3.98 0.07 1.49", "O -3.60 2.25 -0.27", "O 0.15 -4.25 -0.27"]}, "notes_on_the_results": {"doubts": ["In r²SCAN the search met a form with two or more host atoms on other elements' sites, 3.4 eV under the path's top. It doesn't follow such forms, and a path through them could be lower.", "The lowest form's or the saddle's largest moves, in the smaller cell and then in HSE06, add up to over 0.8 Å, so HSE06's value is less sure."]}, "warnings_in_any_run_including_those_set_aside": {"cutoff_below_recommended": "The cutoff of 420 eV is below the recommended 500 eV.", "changed_orbitals": "An atom's p, d or f electrons moved to other orbitals or atoms between two SCF runs.", "neb_end_point": "The last end point is at least 0.269 eV higher than another geometry on the same side of the energy maximum, so the barrier from this end point is underestimated.", "lost_moment": "An atom or the cell lost its initial magnetic moment."}, "run_times": ["a first look at one charge, with several r²SCAN relaxations side by side, in our DFT code (97 atoms): 402 s on 16 vCPUs (AMD EPYC).", "a stretch of the search, which is many r²SCAN relaxations and elastic bands, in our DFT code, 5 runs (97 to 289 atoms): 5,023 to 6,644 s each on 16 vCPUs (AMD EPYC).", "r²SCAN single point, in our DFT code, 2 runs (97 atoms): 24 to 26 s each on 16 vCPUs (AMD EPYC).", "r²SCAN single point, at the higher cutoff and on the finer mesh, in our DFT code, 2 runs (289 atoms): 98 to 118 s each on 16 vCPUs (AMD EPYC).", "relaxations in r²SCAN and then in HSE06, in our DFT code (97 atoms): 107 s on 16 vCPUs (AMD EPYC).", "elastic bands in r²SCAN and then in HSE06, with their ends' relaxations, in our DFT code (97 atoms): 854 s on 16 vCPUs (AMD EPYC).", "HSE06 single point, in our DFT code (97 atoms): 72 s on 16 vCPUs (AMD EPYC).", "r²SCAN single points that test a closed shell against spin-polarised states, in our DFT code, 3 runs (97 to 289 atoms): 61 to 322 s each on 16 vCPUs (AMD EPYC)."]}